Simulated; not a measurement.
{"material": "Pm-3m CoAl(100) on Im-3m Mo(100)", "family": "joints between two conductors", "design": {"substrate": "Mo", "film": "CoAl", "fit": 1}, "method": "One abrupt interface between two stoichiometric slabs in vacuum, at 0 K, with the film strained to the substrate. Indices are on the axes of each space group's standard setting. Each crystal was relaxed beforehand in r²SCAN+rVV10 in VASP. The learned potential PET-MAD ranked its faces and endings, and with D3 chose the arrangement, and but for magnetic metals and some other magnets set the film's thinning and inner displacements and each slab's far face, which DFT holds as they are. r²SCAN+rVV10 in our DFT code (PAW, 480 eV, dipole correction) relaxed up to 6 Å on each side of the interface, and the same atoms of each slab alone, for up to three pairs of endings. The values are those of the pair with the highest work of separation less the cost of its two cuts, which is the potential's less what the bare slabs gain in DFT.", "check_against_measurements": {"summary": "The works were compared with published values for 30 pairs. The 6 pairs of solid elements, whose values rest on estimated surface energies, were 0.27 J/m² off (root mean square), but the 24 of a metal on a carbide, nitride or boride, mostly measured as liquid drops and then raised by 28% (the median by which the solid metals' calculated surface energies exceed their liquids' measured surface tensions), were 1.3 J/m² too high on average, and their differences hardly beat predicting none (1.15 against 1.26 J/m²). The work functions of 41 faces, nearly all of elements, were 0.31 eV off, and 0.11 eV too low on average. Works between other compounds, and the distance, are unchecked. About a fifth of the library was added after this comparison: most of its magnets, ordered alloys and semimetals, every crystal of over 24 atoms, and those with Pr, Nd or a noble gas.", "properties": {"work of separation": {"bar": "missed, with an error in a change of 1.18 J/m², against a bar of 0.45 and 1.44 for predicting no change", "least_change_taken_as_resolved": "1.45 J/m²"}, "contact potential": {"bar": "missed, with an error in a change of 0.41 eV, against a bar of 0.30 and 0.82 for predicting no change", "least_change_taken_as_resolved": "0.45 eV"}}}, "warnings": ["Nothing tests how far the two crystals would react in time, or whether this interface could be grown. Other faces, endings or oxygen contents can give very different values."], "substrate": {"formula": "Mo", "space_group": "Im-3m", "lattice_lengths_A": [3.149, 3.149, 3.149], "face": "(100)", "cells_in_the_ending": 1, "outer_planes_before_relaxing": "Mo, Mo at 1.6 Å", "bare_work_function_eV": 4.05}, "film": {"formula": "CoAl", "space_group": "Pm-3m", "lattice_lengths_A": [2.817, 2.817, 2.817], "face": "(100)", "cells_in_the_ending": 1, "outer_planes_before_relaxing": "Co, Al at 1.4 Å, Co at 2.8 Å", "on_the_relaxed_bare_face": "each element's outermost atom lies at a depth of 0.0 Å for Co and 1.3 Å for Al", "note": "The lattice lengths are the unstrained crystal's, and the bare levels the strained film's.", "bare_work_function_eV": 4.32}, "fit": "5 cells of CoAl(100) on 4 of Mo(100), with [02-1] along [001], in 39.7 Å² and 82 atoms; the film is strained by +0.0% and +0.0% in the plane and +0.2% along its normal", "values": {"work_of_separation_J_per_m2": 5.49, "shortest_distance_across_A": 2.32, "contact_potential_eV": 0.27}, "standard_errors": {}, "definitions": {"work_of_separation_J_per_m2": "The energy to part the interface into two relaxed slabs, with the film still strained.", "shortest_distance_across_A": "The shortest distance between an atom of the substrate and one of the film.", "contact_potential_eV": "The film's work function less the substrate's, on the bare faces that join."}, "search": ["the learned potential PET-MAD, with D3's dispersion, relaxed 32 placings of 2 pairs of endings, and has a work of separation of 5.77 J/m² for this one", "CoAl ends, before relaxing and in one cell of its face, in Co, Al at 1.4 Å, Co at 2.8 Å"], "other_endings": [], "bonding": "shortest distance across 2.32 Å (Co–Mo, the film's atom first); contacts within 1.17 times their covalent radii and 0.7 Å of both atoms' shortest: Co–Mo 32.8 per nm² at 2.32–3.00 Å", "structure": {"cell_A": [[6.298, 0.0, 0.0], [0.0, 6.298, 0.0], [0.0, 0.0, 38.4]], "symbols": "Mo Mo Mo Mo Mo Mo Mo Mo Mo Mo Mo Mo Mo Mo Mo Mo Mo Mo Mo Mo Mo Mo Mo Mo Mo Mo Mo Mo Mo Mo Mo Mo Al Co Al Co Al Co Al Co Al Co Al Co Al Co Al Co Al Co Al Co Al Co Al Co Al Co Al Co Al Co Al Co Al Co Al Co Al Co Al Co Al Co Al Co Al Co Al Co Al Co", "substrate_atoms": 32, "positions_from_the_learned_potential_A": [[1.58, 1.58, 6.61], [0.0, 0.0, 7.97], [1.58, 1.58, 9.63], [0.0, 0.0, 11.16], [1.57, 1.58, 12.73], [0.01, 0.03, 14.31], [1.57, 1.58, 15.8], [0.28, 0.25, 17.47], [1.58, 4.73, 6.61], [0.0, 3.15, 7.97], [1.58, 4.72, 9.63], [0.0, 3.15, 11.16], [1.57, 4.72, 12.78], [6.27, 3.16, 14.3], [1.57, 4.73, 15.92], [6.05, 3.43, 17.46], [4.73, 1.58, 6.61], [3.15, 0.0, 7.97], [4.73, 1.58, 9.63], [3.15, 0.0, 11.16], [4.72, 1.57, 12.77], [3.17, 6.29, 14.3], [4.72, 1.58, 16.01], [3.39, 6.02, 17.47], [4.73, 4.73, 6.61], [3.15, 3.15, 7.97], [4.73, 4.72, 9.63], [3.15, 3.15, 11.16], [4.72, 4.72, 12.73], [3.13, 3.13, 14.3], [4.72, 4.73, 15.8], [2.87, 2.91, 17.46], [0.31, 0.94, 31.79], [0.94, 2.83, 30.46], [0.31, 0.94, 29.01], [0.94, 2.83, 27.62], [0.31, 0.94, 26.22], [0.94, 2.83, 24.81], [0.32, 0.94, 23.41], [0.95, 2.82, 22.01], [0.25, 0.93, 20.58], [1.0, 2.75, 19.25], [1.57, 4.72, 31.79], [2.2, 0.31, 30.46], [1.57, 4.72, 29.01], [2.2, 0.31, 27.62], [1.57, 4.72, 26.22], [2.2, 0.31, 24.81], [1.57, 4.72, 23.4], [2.2, 0.32, 22.01], [1.57, 4.72, 20.55], [2.14, 0.4, 19.25], [4.09, 5.98, 31.79], [4.72, 1.57, 30.46], [4.09, 5.98, 29.01], [4.72, 1.57, 27.62], [4.09, 5.98, 26.22], [4.72, 1.57, 24.81], [4.09, 5.98, 23.41], [4.72, 1.57, 22.02], [4.07, 6.04, 20.58], [4.72, 1.57, 18.98], [5.35, 3.46, 31.79], [5.98, 5.35, 30.46], [5.35, 3.46, 29.01], [5.98, 5.35, 27.62], [5.35, 3.46, 26.22], [5.98, 5.35, 24.81], [5.36, 3.46, 23.41], [5.97, 5.35, 22.01], [5.37, 3.4, 20.58], [5.9, 5.29, 19.25], [2.83, 2.2, 31.79], [3.46, 4.09, 30.46], [2.83, 2.2, 29.01], [3.46, 4.09, 27.62], [2.83, 2.2, 26.22], [3.46, 4.09, 24.81], [2.83, 2.21, 23.41], [3.47, 4.1, 22.01], [2.89, 2.22, 20.58], [3.54, 4.15, 19.25]], "relaxed_positions_A": [[1.58, 1.58, 6.61], [0.0, 0.0, 7.97], [1.58, 1.58, 9.63], [0.0, 0.0, 11.16], [1.57, 1.57, 12.74], [0.0, 0.01, 14.29], [1.57, 1.57, 15.79], [0.29, 0.29, 17.49], [1.58, 4.73, 6.61], [0.0, 3.15, 7.97], [1.58, 4.72, 9.63], [0.0, 3.15, 11.16], [1.57, 4.72, 12.77], [6.28, 3.15, 14.29], [1.57, 4.72, 15.93], [6.01, 3.44, 17.49], [4.73, 1.58, 6.61], [3.15, 0.0, 7.97], [4.73, 1.58, 9.63], [3.15, 0.0, 11.16], [4.72, 1.57, 12.77], [3.16, 6.29, 14.29], [4.72, 1.57, 15.98], [3.44, 6.0, 17.49], [4.73, 4.73, 6.61], [3.15, 3.15, 7.97], [4.73, 4.72, 9.63], [3.15, 3.15, 11.16], [4.72, 4.72, 12.74], [3.14, 3.14, 14.29], [4.72, 4.72, 15.79], [2.85, 2.86, 17.49], [0.31, 0.95, 31.84], [0.94, 2.83, 30.52], [0.31, 0.94, 29.07], [0.94, 2.83, 27.68], [0.31, 0.94, 26.27], [0.94, 2.83, 24.86], [0.31, 0.94, 23.45], [0.95, 2.82, 22.04], [0.25, 0.92, 20.6], [1.01, 2.75, 19.28], [1.57, 4.72, 31.84], [2.2, 0.31, 30.52], [1.57, 4.72, 29.07], [2.2, 0.31, 27.68], [1.57, 4.72, 26.27], [2.2, 0.31, 24.86], [1.57, 4.72, 23.43], [2.2, 0.33, 22.04], [1.57, 4.72, 20.58], [2.13, 0.4, 19.28], [4.09, 5.98, 31.84], [4.72, 1.57, 30.52], [4.09, 5.98, 29.07], [4.72, 1.57, 27.68], [4.09, 5.98, 26.27], [4.72, 1.57, 24.86], [4.09, 5.98, 23.45], [4.72, 1.57, 22.06], [4.07, 6.05, 20.6], [4.72, 1.57, 18.98], [5.35, 3.46, 31.84], [5.98, 5.35, 30.52], [5.35, 3.46, 29.07], [5.98, 5.35, 27.68], [5.35, 3.46, 26.27], [5.98, 5.35, 24.86], [5.36, 3.46, 23.45], [5.97, 5.35, 22.04], [5.37, 3.4, 20.6], [5.89, 5.28, 19.27], [2.83, 2.2, 31.84], [3.46, 4.09, 30.52], [2.83, 2.2, 29.07], [3.46, 4.09, 27.68], [2.83, 2.2, 26.27], [3.46, 4.09, 24.86], [2.83, 2.21, 23.45], [3.48, 4.1, 22.04], [2.9, 2.22, 20.6], [3.55, 4.16, 19.28]], "largest_force_eV_per_A": 0.049}, "run_times": ["structure search with the learned potential PET-MAD and D3 (82 atoms): 89 s on 16 vCPUs (AMD EPYC).", "r²SCAN+rVV10 relaxation of a slab in our DFT code, 3 runs (32 to 82 atoms): 139 to 692 s each on 16 vCPUs (Intel Xeon).", "r²SCAN+rVV10 single point of a slab in our DFT code, 3 runs (32 to 82 atoms): 52 to 260 s each on 16 vCPUs (Intel Xeon)."]}